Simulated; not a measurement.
{"formula": "Co2PdTe4", "space_group": "Fd-3m", "property": "electron–phonon coupling and superconductivity", "method": {"name": "Harmonic phonons and their coupling to the electrons by linear response in PBEsol, with spin–orbit coupling, and then the isotropic Eliashberg equations, with an assumed μ* of 0.13, the conventional value (arXiv:cond-mat/9604124), which we take at the phonons' root mean square energy", "program": "dft", "known_error": "In our tests on 11 heavy superconductors it gave 0.4 to 3.4 times the measured transition temperatures, and typically 0.8 times."}, "notes": ["The mesh of phonons stands for a supercell 15 Å wide. The electrons' smearing of 0.4 eV, with which the phonons were calculated, can hide a weak charge-density wave. For the sums over the Fermi surface, the phonons and their coupling were interpolated onto a much denser mesh.", "A transition temperature of zero means that none was found down to 0.1 K.", "It's in PBEsol since we don't run r²SCAN's linear response with spin–orbit coupling."], "caution": "Some of these results are doubtful; see the notes after them.", "values": {"electron_phonon_coupling_lambda": 0.26, "lambda_by_the_element_that_moves": {"Co": 0.07, "Pd": 0.04, "Te": 0.16}, "three_lowest_branches_share_of_lambda_percent": 21, "most_strongly_coupled_share_of_the_zone_that_gives_half_of_lambda_percent": 45, "superconducting_temperature_K": 0.0, "superconducting_temperature_at_other_mu_star_K": {"0.10": 0, "0.16": 0}, "superconducting_temperature_anisotropic_K": 0.0, "sommerfeld_coefficient_with_phonon_enhancement_mJ_per_K2_per_mol_of_formula_units": 7.2, "states_of_both_spins_at_fermi_level_per_eV_per_atom": 0.35, "plasma_energy_eV": 2.4, "root_mean_square_fermi_speed_1e6_m_per_s": 0.36, "coupling_weighted_logarithmic_mean_phonon_energy_meV": 14, "coupling_weighted_root_mean_square_phonon_energy_meV": 19, "lambda_times_mean_square_phonon_energy_meV2": 91, "phonon_energy_below_which_half_of_lambda_lies_meV": 15, "highest_phonon_energy_meV": 32}, "structure": {"origin_choice": 2, "cell": {"a": 10.772}, "sites": [["Co", "16c", 0, 0, 0], ["Pd", "8b", 0.375, 0.375, 0.375], ["Te", "32e", 0.236, 0.236, 0.236]], "relaxed_in": "r²SCAN", "starting_structure": "a calculated one from the Alexandria database"}, "ground_state": {"method": "r²SCAN", "program": "dft", "energy_above_hull_meV_per_atom": 0, "magnetic_order": "none"}, "notes_on_the_results": {"notes": ["The values aren't for the structure given, but for the one to which it relaxes again in PBEsol without spin–orbit coupling, where its volume is 3.4% smaller.", "With an eighth of the points on the mesh for the Fermi surface, λ comes out 3% higher. The full mesh's density of states is within 3% of the converged one. The phonons' own mesh wasn't refined."]}, "run_times": {"this_property": ["PBEsol single point, 2 runs (14 atoms): 9 s (3×3×3 k-mesh) and 20 s (7×7×7 k-mesh) on 4 vCPUs (Intel Xeon).", "PBEsol relaxation (14 atoms, 5×5×5 k-mesh, 5 steps): 20 s on 4 vCPUs (Intel Xeon).", "PBEsol+SOC DFPT electron–phonon coupling with its ground state, Boltzmann resistivity and Eliashberg equations (14 atoms, 4×4×4 k-mesh, 2×2×2 q-mesh, 12×12×12 fine k- and q-mesh): 34 min on 60 vCPUs (Intel Xeon).", "Together these used 34 vCPU-hours."]}}